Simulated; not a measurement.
{"formula": "Sr2FeGaO5", "space_group": "Cmc2_1", "property": "refractive index and optical absorption", "method": {"name": "r²SCAN+U by independent particles, moved to HSE06's gap, without excitons, local fields, phonons or spin–orbit coupling", "program": "dft", "known_error": "We have no test on magnets, and in our tests on 54 other crystals with direct gaps over 1.2 eV, it missed the refractive index measured below the gap by 3% on average."}, "notes": ["In a magnet one shift for all transitions is crude, and those within an ion's own shell, which colour many such crystals, are missing.", "The onsets share the error of HSE06's gap. In our tests on 44 magnetic insulators of 3d metals, HSE06 missed the measured gap, mostly an edge of absorption, by 0.7 eV on average, and was usually too wide.", "The remaining notes are on the crystal's structure and ground state.", "In our tests on oxides, the gap in r²SCAN with a U missed measured ones by 0.5 eV on average, and was about as often too wide as too narrow.", "r²SCAN+U can choose the wrong magnetic order, or give one to a crystal that really has none."], "caution": "Some of these results are doubtful; see the notes after them.", "structure": {"cell": {"a": 3.233, "b": 14.272, "c": 10.26}, "sites": [["Sr", "4a", 0, 0.1103, 0], ["Sr", "4a", 0, 0.1336, 0.3745], ["Fe", "4a", 0, 0.2206, 0.6579], ["Ga", "4a", 0, 0.4431, 0.2305], ["O", "4a", 0, 0.0518, 0.6397], ["O", "4a", 0, 0.2866, 0.0359], ["O", "4a", 0, 0.3159, 0.29], ["O", "4a", 0, 0.3504, 0.6803], ["O", "4a", 0, 0.4995, 0.8883]], "relaxed_in": "r²SCAN+U (U = 2.5 eV on Fe)", "starting_structure": "a calculated one from the Alexandria database"}, "values": {"refractive_index_at_long_wavelengths": 1.95, "electronic_permittivity": 3.78, "refractive_index_at_589_nm": 2.0, "refractive_index_at_589_nm_by_polarisation": {"along a": 2.05, "along b": 2.0, "along c": 1.94}, "birefringence_at_long_wavelengths": 0.087, "birefringence_at_589_nm": 0.105, "abbe_number": 24, "onset_of_direct_absorption_at_1_per_μm_eV": 3.72, "onset_above_band_gap_eV": 0.1, "onset_of_direct_absorption_at_10_per_μm_eV": 3.97, "direct_absorption_at_589_nm_per_μm": 0, "efficiency_of_an_ideal_solar_cell_0.5_μm_thick_by_direct_absorption_percent": 0.6}, "ground_state": {"method": "r²SCAN+U", "program": "dft", "energy_above_hull_meV_per_atom": 74, "magnetic_order": "antiferromagnetic"}, "notes_on_the_results": {"notes": ["Every transition is moved up by 0.98 eV, which makes the least direct gap 3.62 eV, as in HSE06. That is also its band gap.", "The transition across r²SCAN+U's least direct gap is weak: its Kane energy 2|p|²/m is 0.03 eV, as a mean over polarisations (0.09 along a, 0.00 along b and 0.00 along c). The first transition at that point whose mean Kane energy is 1 eV or more lies 2.59 eV higher.", "Some polarisation reaches 1 per μm at 3.66 eV, and at 3.95 eV all of them do, a spread of 0.30 eV. By axis, it is first reached at 3.66 eV along a, 3.95 eV along b and 3.78 eV along c.", "Up to 11 eV, the mean ε₂, smoothed by 0.1 eV, has peaks of 0.82 at 4.0 eV, 3.0 at 5.4 eV and 3.8 at 10.5 eV.", "The order of its spins splits polarisations that the given structure makes alike, so the spread of the onsets is unsure, and the birefringence may owe something to that order."]}, "run_times": {"this_property": ["HSE06 single point with band energies (36 atoms, 20 k-points, bands at 6 k-points, spin-polarised): 59 s on 32 vCPUs (AMD EPYC).", "r²SCAN+U single point with independent-particle optics (36 atoms, 96 k-points, 322 bands, k·p interpolation between the k-points, spin-polarised): 5.2 min on 16 vCPUs (AMD EPYC).", "r²SCAN+U single point with independent-particle optics (36 atoms, 96 k-points, 1 k-point for the optics, 116 empty bands, spin-polarised): 1.7 min on 16 vCPUs (AMD EPYC).", "Together these used 2.4 vCPU-hours."]}}